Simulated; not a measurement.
{"formula": "La2PdInO6", "space_group": "P2_1/c", "property": "band gap and magnetic moments under pressure", "method": {"name": "r²SCAN, from cells of slightly less and more volume with the shape and atoms relaxed, at 0 K", "program": "dft", "known_error": "In our tests of r²SCAN on nine mostly stiff crystals without moments, the gap's dE/d ln V was on average 1.0 eV from the measured one and its dE/dP 7 meV per GPa, though a soft crystal's error per GPa can be many times that, and those tests say nothing of a magnet's slopes."}, "notes": ["The remaining notes are on the crystal's structure and ground state.", "r²SCAN can choose the wrong magnetic order, or give one to a crystal that really has none."], "caution": "The crystal's structure or ground state is in some doubt; see the notes after the results.", "values": {"gap_slope_with_pressure_meV_per_GPa": -10.0, "gap_slope_with_log_volume_eV": 1.56, "least_direct_gap_slope_with_log_volume_eV": 1.07, "log_moment_slope_with_log_volume": 0.26, "hydrostatic_bulk_modulus_GPa": 155}, "structure": {"cell": {"a": 5.65, "b": 6.06, "c": 9.756, "beta": 125.12}, "sites": [["La", "4e", 0.2324, 0.0683, 0.7511], ["Pd", "2a", 0, 0, 0], ["In", "2d", 0.5, 0, 0.5], ["O", "4e", 0.1397, 0.1851, 0.4418], ["O", "4e", 0.2497, 0.6895, 0.4495], ["O", "4e", 0.35, 0.0374, 0.2411]], "relaxed_in": "r²SCAN", "starting_structure": "a calculated one from the Alexandria database"}, "ground_state": {"method": "r²SCAN", "program": "dft", "energy_above_hull_meV_per_atom": 61, "band_gap_eV": 0.67, "magnetic_order": "antiferromagnetic"}, "notes_on_the_results": {"notes": ["With 2% less and more volume (steps of 0.02 in ln V), and the shape and atoms relaxed, in the same magnetic order, the pressure changes by +3.27 and −2.95 GPa, which is a bulk modulus of 155 GPa. Each 1% of volume changes a by 0.32%, b by 0.36% and c by 0.36%, and the angles too.", "The r²SCAN gap changes by −33 meV when squeezed and by +29 meV when stretched, so dE/d ln V is 1.56 eV and dE/dP is −10.0 meV per GPa.", "The least direct gap changes by −20 meV when squeezed and by +22 meV when stretched, so its dE/d ln V is 1.07 eV and its dE/dP is −6.9 meV per GPa.", "The integral of the spin density's size, which is 0.10 μB per atom, changes by −0.51% when squeezed and by +0.54% when stretched, so d ln m/d ln V is 0.26.", "The remaining notes are on the crystal's structure and ground state.", "Without a U, the gap in r²SCAN of a compound with moments on an open d shell can be several times too narrow."]}, "run_times": {"this_property": ["r²SCAN relaxation in a fixed cell, 11 runs (40 atoms, 90 k-points, spin-polarised): from 56 s (1 step) to 1.8 min (5 steps) on 16 vCPUs, summing to 15 min.", "r²SCAN single point with band energies, 3 runs (40 atoms, 90 k-points, bands at 56 k-points, spin-polarised): 71 s to 1.7 min each on 16 vCPUs (AMD EPYC), summing to 4.4 min.", "Together these used 5.3 vCPU-hours."]}}